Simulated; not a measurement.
{"formula": "CsCeS2", "space_group": "R-3m", "property": "electric field gradients and quadrupole couplings", "method": {"name": "r²SCAN+rVV10", "program": "dft", "known_error": "In our tests on 74 crystals, none a known magnet or with a U, 83 quadrupole couplings lay typically 10% from the measured ones, but small ones can be far off, and in four salts with nearly degenerate d orbitals Fe's Mössbauer splittings were mostly 1.6 to 3 times too large."}, "notes": ["The gradients are for atoms at rest. Vzz is the tensor's principal value of largest size. A coupling is the size of eQVzz/h, for the isotope's tabulated quadrupole moment Q (Stone, IAEA, INDC(NDS)-0833, 2021).", "Spin–orbit coupling is left out, which can move the gradients at and beside Ce. In our tests it moved some heavy elements' by next to nothing, and Bi's in Bi₂Se₃ by over half.", "The gradients are those of the magnetic state, whose order, uneven filling of the orbitals or slight distortion can give a site a gradient or an asymmetry that the structure's symmetry forbids. Where it makes a site's atoms differ, the largest is given. An NQR line leaves out the hyperfine field of that order, which would split it.", "The remaining notes are on the crystal's structure and ground state.", "r²SCAN leaves the 4f electron of trivalent Ce at the Fermi level, which can make an insulator a metal. A partly filled 4f shell has several states in r²SCAN, and a calculation can end in one that is up to 0.1 eV per atom above the lowest.", "Beside the open 4f shell of trivalent Ce, Eu or Yb, the gap in r²SCAN+rVV10 usually opens at the 4f levels, and was 4 to 8 times too narrow in our tests on five oxides.", "r²SCAN+rVV10 can choose the wrong magnetic order, or give one to a crystal that really has none."], "caution": "The crystal's structure or ground state is in some doubt; see the notes after the results.", "structure": {"cell": {"a": 4.258, "c": 24.072}, "sites": [["Cs", "3a", 0, 0, 0], ["Ce", "3b", 0, 0, 0.5], ["S", "6c", 0, 0, 0.2292]], "relaxed_in": "r²SCAN+rVV10", "starting_structure": "a calculated one from the Materials Project"}, "values": {"sites": {"Cs": {"Vzz_1e21_V_per_m2": -14.5, "asymmetry": 0.0, "isotope": "133Cs", "quadrupole_coupling_size_MHz": 1.2, "highest_NQR_line_MHz": 0.258}, "Ce": {"Vzz_1e21_V_per_m2": null}, "S": {"Vzz_1e21_V_per_m2": 0.22, "asymmetry": 0.0, "Vzz_axis": "along c", "isotope": "33S", "quadrupole_coupling_size_MHz": 0.374, "highest_NQR_line_MHz": 0.187}}}, "ground_state": {"method": "r²SCAN+rVV10", "program": "dft", "energy_above_hull_meV_per_atom": 0, "magnetic_order": "ferromagnetic", "kind_of_order_is_decided_in_this_method": false}, "notes_on_the_results": {"notes": ["In 10²¹ V/m², Vzz comes out as +5.39 (asymmetry 0.00) at Ce. That isn't given as a value, since the f shell may be partly filled, and this calculation can't be relied on for which of its orbitals are filled.", "By Löwdin's projections, S's p orbital along the axis of Vzz holds 1.58 electrons, and the two across it 1.59 each on average. These counts move charge from anions to cations, so they compare only between sites with like neighbours, and to about 0.03 electron. In our tests an imbalance of under 0.2 electron followed the gradient poorly.", "The remaining notes are on the crystal's structure and ground state.", "The magnetic order is undecided, since the lowest states are too close to rank with confidence.", "The gap depends on the order: in r²SCAN+rVV10 and on the same k-points, another state, with opposed spins and no net moment, has a gap that is 0.05 eV wider."]}, "run_times": {"this_property": ["r²SCAN+rVV10 single point with electric field gradients (4 atoms, 512 k-points, spin-polarised): 44 s on 4 vCPUs (AMD EPYC).", "r²SCAN+rVV10 single point (4 atoms, 512 k-points, spin-polarised): 64 s on 4 vCPUs (AMD EPYC).", "Together these used 7.2 vCPU-minutes."]}}